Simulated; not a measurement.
{"formula": "La2MgWO6", "space_group": "P-1", "property": "Bader charges", "method": {"name": "r²SCAN+U (U = 3 eV on W), with Bader's analysis of the density", "program": "our DFT code", "known_error": "In our tests on over 100 crystals, our DFT code's and VASP's mean charges of an element differed by 0.01 e in the median, and by about 0.3 e at most, in perchlorates, where our DFT code's match a calculation with all the electrons."}, "notes": ["A Bader charge is not an oxidation state: in a salt it's usually smaller, and in an alloy it also counts how the atoms share the space.", "Our own script averages the atoms' charges, and gives any maximum of the density on a bond between two like atoms of a non-metal or metalloid to those atoms.", "The values leave out spin–orbit coupling.", "The remaining notes are on the crystal's structure and ground state.", "The gap in r²SCAN+U may be too narrow, but a U on Mo or W can also open a gap in a crystal that is really a metal.", "The magnetic orders were compared without spin–orbit coupling, which is strong on W, and can change which is lowest.", "r²SCAN+U can choose the wrong magnetic order, or give one to a crystal that really has none."], "caution": "The crystal's structure or ground state is in some doubt; see the notes after the results.", "values": {"mean_charges_e": {"La": 2.13, "Mg": 1.76, "W": 2.43, "O": -1.41}, "mean_basin_volumes_Å3": {"La": 17.9, "Mg": 4.4, "W": 10.7, "O": 12.7}}, "structure": {"cell": {"a": 5.553, "b": 5.602, "c": 5.624, "alpha": 61.64, "beta": 61.52, "gamma": 60.45}, "sites": [["La", "2i", 0.2486, 0.2612, 0.237], ["Mg", "1a", 0, 0, 0], ["W", "1h", 0.5, 0.5, 0.5], ["O", "2i", 0.19, 0.3081, 0.8019], ["O", "2i", 0.2507, 0.8393, 0.6523], ["O", "2i", 0.3184, 0.7055, 0.1858]], "relaxed_in": "r²SCAN+U (U = 3 eV on W)", "starting_structure": "a calculated one from the Alexandria database"}, "ground_state": {"method": "r²SCAN+U", "program": "our DFT code", "energy_above_hull_meV_per_atom": 40, "magnetic_order": "antiferromagnetic"}, "notes_on_the_results": {"notes": ["The remaining notes are on the crystal's structure and ground state.", "The lowest calculated mixture of competing phases rests on the fitted energy of W, with which that metal's compounds are usually off by 0.1 eV for each of its atoms, and seldom by over 0.3. Alloys and other metal-rich compounds of W are left out in r²SCAN+U, and one of them might lower the mixture."]}, "run_times": {"this_property": ["Our DFT code, r²SCAN+U single point with Bader charges (20 atoms, 196 k-points, spin-polarised): 1.7 min on 16 vCPUs (AMD EPYC)."]}}